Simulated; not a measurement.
{"material": "Al0.75Sc0.25N with Lu on 8.33% of the cation sites, stress-free", "series": ["Wurtzites with 4 Lu on cation sites, in a cell of 48 formula units, stress-free: the host changes", "Al0.75Sc0.25N with 4 X on cation sites, in a cell of 48 formula units, stress-free: the element X changes", "Al0.75Sc0.25N with n Lu on cation sites, in a cell of 48 formula units, stress-free: the number n changes"], "method": "Plane-wave PAW DFT in our DFT code, with static nuclei, in a neutral periodic cell of 48 formula units, Al32Sc12Lu4N48. Structures were searched with the learned potential PET-MAD, which also proposed the steps, and relaxed on r²SCAN+rVV10's forces at the k-point (¼, ¼, ¼). Values in r²SCAN, PBEsol and LDA are each relaxed again in that functional, on its own lattice, and HSE06's are single points on the r²SCAN+rVV10 structures. Energies, gaps and charges are taken on four k-points that include Γ, after a search for lower electronic states, which also tries spin in the main method, and in the others if the gap is narrow. A gap is between the last filled and the first empty level there, a defect's included. The smooth cutoff is centred at 570 eV, or 510 eV in HSE06. The cell's size and c/a are free, and it keeps its hexagonal or cubic shape. The cations are in one fixed quasi-random arrangement. Coordinations are Hoppe's effective ones, with their weighted bond lengths. The layered structure is the wurtzite's own cell, relaxed with each column's mean buckling held at zero, so it needn't be a minimum. Rock salt and zinc blende have a quasi-random arrangement of their own. Two cells' levels are lined up by the mean electrostatic potential at their N atoms. There is no vibrational, surface or interface energy.", "known_errors": ["The checks against measurements give mean differences, for r²SCAN+rVV10 unless another method is named. Our marks were set beforehand. A value's is in brackets, and changes between compositions or stresses have to be within 50% of their size, with 80% going the right way.", "The lattice constant a, against AlScN and GaScN films: 0.8% off on 13 values (mark 1%); the changes are 31% off; 9 of 9 go the right way. This met our marks.", "The ratio c/a, against AlScN, AlBN, GaScN and ZnMgO films: 0.9% off on 20 values (mark 1.5%); the changes are 33% off; 12 of 12 go the right way. This met our marks.", "The HSE06 gap, against AlScN, AlBN, AlYN and ZnMgO films: 12% off on 13 values (mark 10%); the changes are 39% off; 7 of 8 go the right way. This missed our marks.", "The dopant's share past which rock salt is lower than wurtzite, against where it first appears in films: 33% off on 4 values (mark 25%). This missed our marks. It's 49% against 35 to 40% in AlScN, 37% against 58% in ZnMgO, and 19% against 30% in AlCrN.", "Other dopants weren't checked, nor the effects of vacancies or strain.", "VASP's r²SCAN+rVV10 differs by 1% on 7 energies (of 339 meV per formula unit on average).", "In undoped crystals, on 33 energies (of 350 meV per formula unit on average), the differences from the RPA are 3% for r²SCAN+rVV10, 5% for r²SCAN, 9% for PBEsol, 6% for LDA and 4% for HSE06.", "A doped cell's stress-free phases are searched twice, the second time harder. So a lower form may remain.", "Another quasi-random arrangement of the dopants changed 36 energies between phases by 5% on average, and 27 meV per formula unit at most."], "energy_over_the_wurtzite_phase_meV_per_formula_unit": {"layered hexagonal (held flat)": {"r²SCAN+rVV10": 107.9, "r²SCAN": 118.2, "PBEsol": 71.6, "LDA": 64.0, "HSE06": 107.9, "methods_agree_on_the_sign": "yes"}, "rock salt": {"r²SCAN+rVV10": 154.8, "r²SCAN": 200.9, "PBEsol": 76.7, "LDA": 56.6, "HSE06": 167.4, "methods_agree_on_the_sign": "yes"}, "zinc blende": {"r²SCAN+rVV10": 118.7, "r²SCAN": 117.2, "PBEsol": 111.2, "LDA": 115.4, "HSE06": 122.5, "methods_agree_on_the_sign": "yes"}}, "lowest_of_these": {"r²SCAN+rVV10": "wurtzite", "r²SCAN": "wurtzite", "PBEsol": "wurtzite", "LDA": "wurtzite", "HSE06": "wurtzite"}, "changes": {"from": "AlN with Sc on 25% of the cation sites, stress-free", "the layered hexagonal (held flat) phase's energy over the wurtzite phase's, in meV per formula unit": {"r²SCAN+rVV10": -3.7, "r²SCAN": -4.1, "PBEsol": -3.2, "LDA": -2.4, "HSE06": -1.8, "methods_agree_on_the_sign": "too close to tell"}, "the rock salt phase's energy over the wurtzite phase's, in meV per formula unit": {"r²SCAN+rVV10": -2.9, "r²SCAN": -1.5, "PBEsol": 2.2, "LDA": 3.2, "HSE06": 7.1, "methods_agree_on_the_sign": "no"}, "the zinc blende phase's energy over the wurtzite phase's, in meV per formula unit": {"r²SCAN+rVV10": 18.9, "r²SCAN": 18.3, "PBEsol": 17.8, "LDA": 18.9, "HSE06": 18.8, "methods_agree_on_the_sign": "yes"}, "the wurtzite phase's gap, in eV": {"r²SCAN+rVV10": -0.19, "r²SCAN": -0.19, "PBEsol": -0.16, "LDA": -0.16, "HSE06": -0.16, "methods_agree_on_the_sign": "yes"}, "the wurtzite phase's last filled and first empty levels, in eV": {"HSE06": [0.06, -0.1]}}, "phases": {"wurtzite": {"search": "PET-MAD relaxed 51 starts, of which 51 kept this phase, and r²SCAN+rVV10 refined 2.", "r²SCAN+rVV10": {"a_A": 3.275, "c_A": 5.019, "c_over_a": 1.533, "mean_u": 0.395, "least_and_most_buckling_of_a_column_A": [0.31, 0.64], "volume_per_cation_site_A3": 23.31, "by_element": {"Al": {"coordination": 4.0, "bond_A": 1.908, "bader_charge_e": 2.49}, "Lu": {"coordination": 4.0, "bond_A": 2.15, "bader_charge_e": 1.92}, "Sc": {"coordination": 4.0, "bond_A": 2.083, "bader_charge_e": 1.88}, "N": {"coordination": 3.7, "bond_A": 1.949, "bader_charge_e": -2.29}}}, "r²SCAN": {"a_A": 3.277, "c_A": 5.036}, "PBEsol": {"a_A": 3.281, "c_A": 5.003}, "LDA": {"a_A": 3.257, "c_A": 4.95}, "gap_eV": {"r²SCAN+rVV10": 3.74, "r²SCAN": 3.78, "PBEsol": 3.27, "LDA": 3.24, "HSE06": 4.65}}, "layered hexagonal (held flat)": {"r²SCAN+rVV10": {"a_A": 3.444, "c_A": 4.319, "c_over_a": 1.254, "mean_u": 0.5, "least_and_most_buckling_of_a_column_A": [0.0, 0.0], "volume_per_cation_site_A3": 22.18, "by_element": {"Al": {"coordination": 4.5, "bond_A": 1.977, "bader_charge_e": 2.51}, "Lu": {"coordination": 4.9, "bond_A": 2.174, "bader_charge_e": 1.92}, "Sc": {"coordination": 4.8, "bond_A": 2.113, "bader_charge_e": 1.88}, "N": {"coordination": 4.5, "bond_A": 2.018, "bader_charge_e": -2.3}}}, "r²SCAN": {"a_A": 3.449, "c_A": 4.327}, "PBEsol": {"a_A": 3.45, "c_A": 4.307}, "LDA": {"a_A": 3.423, "c_A": 4.265}, "gap_eV": {"r²SCAN+rVV10": 1.96, "r²SCAN": 1.98, "PBEsol": 1.55, "LDA": 1.48, "HSE06": 2.8}, "last_filled_and_first_empty_levels'_shifts_from_the_wurtzite_phase_eV": {"HSE06": [1.32, -0.53]}}, "rock salt": {"search": "PET-MAD relaxed 51 starts, of which 51 kept this phase, and r²SCAN+rVV10 refined 2.", "r²SCAN+rVV10": {"a_A": 4.24, "volume_per_cation_site_A3": 19.06, "by_element": {"Al": {"coordination": 5.8, "bond_A": 2.075, "bader_charge_e": 2.52}, "Sc": {"coordination": 5.9, "bond_A": 2.17, "bader_charge_e": 1.89}, "Lu": {"coordination": 5.9, "bond_A": 2.219, "bader_charge_e": 1.93}, "N": {"coordination": 5.7, "bond_A": 2.104, "bader_charge_e": -2.31}}}, "r²SCAN": {"a_A": 4.246}, "PBEsol": {"a_A": 4.239}, "LDA": {"a_A": 4.203}, "gap_eV": {"r²SCAN+rVV10": 1.54, "r²SCAN": 1.57, "PBEsol": 1.06, "LDA": 0.97, "HSE06": 2.36}, "last_filled_and_first_empty_levels'_shifts_from_the_wurtzite_phase_eV": {"HSE06": [1.2, -1.09]}}, "zinc blende": {"search": "PET-MAD relaxed 51 starts, of which 51 kept this phase, and r²SCAN+rVV10 refined 2.", "r²SCAN+rVV10": {"a_A": 4.549, "volume_per_cation_site_A3": 23.54, "by_element": {"Al": {"coordination": 4.0, "bond_A": 1.915, "bader_charge_e": 2.48}, "Sc": {"coordination": 4.0, "bond_A": 2.072, "bader_charge_e": 1.86}, "Lu": {"coordination": 4.0, "bond_A": 2.147, "bader_charge_e": 1.9}, "N": {"coordination": 3.8, "bond_A": 1.954, "bader_charge_e": -2.28}}}, "r²SCAN": {"a_A": 4.556}, "PBEsol": {"a_A": 4.551}, "LDA": {"a_A": 4.514}, "gap_eV": {"r²SCAN+rVV10": 3.15, "r²SCAN": 3.18, "PBEsol": 2.71, "LDA": 2.7, "HSE06": 3.92}, "last_filled_and_first_empty_levels'_shifts_from_the_wurtzite_phase_eV": {"HSE06": [-0.08, -0.81]}}}, "r²SCAN+rVV10_structure_of_the_wurtzite_phase": {"cell_A": [[9.824, 0.0, 0.0], [0.0, 11.343, 0.0], [0.0, 0.0, 10.039]], "fractional_positions": {"Al": "0.0003 0.0030 0.0018; 0.1616 0.2483 0.0092; 0.9996 0.1603 0.2519; 0.1626 0.4054 0.2529; 0.9937 0.9988 0.5020; 0.1546 0.2469 0.4983; 0.9965 0.1545 0.7524; 0.0012 0.4926 0.0089; 0.1590 0.9232 0.2571; 0.9974 0.5031 0.5034; 0.1578 0.7548 0.5129; 0.9897 0.6709 0.7528; 0.1599 0.9201 0.7477; 0.3330 0.1730 0.2639; 0.5044 0.4087 0.2625; 0.5105 0.2461 0.5006; 0.3313 0.4950 0.0176; 0.5008 0.7577 0.9987; 0.5075 0.9247 0.2575; 0.5086 0.7562 0.5049; 0.5014 0.9163 0.7468; 0.8407 0.2417 0.0044; 0.6677 0.1614 0.2567; 0.6732 0.9976 0.5053; 0.8349 0.2377 0.5018; 0.6748 0.1568 0.7479; 0.8337 0.7591 0.9974; 0.8324 0.9255 0.2538; 0.6710 0.5059 0.5082; 0.8344 0.7538 0.5078; 0.6717 0.6833 0.7509; 0.8392 0.9170 0.7494", "Lu": "0.1665 0.4140 0.7525; 0.0007 0.6731 0.2446; 0.8367 0.4074 0.7374; 0.6666 0.5067 0.9878", "Sc": "0.1618 0.7526 0.9798; 0.3260 0.0008 0.0096; 0.4997 0.2488 0.9992; 0.3323 0.9946 0.4812; 0.3301 0.1587 0.7351; 0.5002 0.4152 0.7341; 0.3353 0.6781 0.2403; 0.3305 0.5009 0.4757; 0.3407 0.6715 0.7416; 0.6716 0.9955 0.9914; 0.8317 0.4065 0.2537; 0.6646 0.6760 0.2486", "N": "0.9994 0.0016 0.1935; 0.1650 0.2426 0.2007; 0.9972 0.1600 0.4397; 0.1462 0.4083 0.4442; 0.9984 0.9968 0.6904; 0.1466 0.2356 0.6842; 0.0021 0.1647 0.9457; 0.1677 0.4156 0.9698; 0.0084 0.4888 0.1962; 0.1720 0.7734 0.1835; 0.9979 0.6686 0.4597; 0.1451 0.9105 0.4444; 0.0020 0.5186 0.6890; 0.1514 0.7566 0.7087; 0.9805 0.6548 0.9490; 0.1545 0.9285 0.9345; 0.3327 0.0061 0.2293; 0.5021 0.2463 0.2116; 0.3325 0.1826 0.4550; 0.5193 0.4106 0.4549; 0.3315 0.9812 0.6909; 0.5178 0.2365 0.6896; 0.3188 0.1718 0.9449; 0.4799 0.4186 0.9413; 0.3341 0.4854 0.2171; 0.5009 0.7728 0.1864; 0.3322 0.6894 0.4570; 0.5204 0.9131 0.4442; 0.3350 0.5041 0.6769; 0.5161 0.7604 0.6908; 0.3463 0.6574 0.9617; 0.4917 0.9125 0.9346; 0.6669 0.0038 0.2008; 0.8333 0.2309 0.1949; 0.6703 0.1604 0.4459; 0.8323 0.4124 0.4707; 0.6698 0.9944 0.6994; 0.8365 0.2213 0.6863; 0.6813 0.1705 0.9362; 0.8506 0.4022 0.9577; 0.6549 0.4967 0.2029; 0.8276 0.7721 0.1847; 0.6709 0.6686 0.4561; 0.8334 0.9166 0.4458; 0.6658 0.5219 0.7033; 0.8349 0.7572 0.6962; 0.6675 0.6937 0.9420; 0.8521 0.9150 0.9371"}}, "run_times": ["one phase's search with PET-MAD, and its r²SCAN+rVV10 relaxations in our DFT code, 6 runs (96 atoms): 125 to 285 s each on 8 vCPUs (AMD EPYC, Intel Xeon).", "one route's r²SCAN+rVV10 relaxations and elastic bands in our DFT code, with starts and steps from PET-MAD (96 atoms): 1,236 s on 8 vCPUs (Intel Xeon).", "r²SCAN+rVV10 single points in our DFT code, with a search for lower electronic states and Bader charges (96 atoms): 1,466 s on 8 vCPUs (Intel Xeon).", "the phases, bands and saddle relaxed again in r²SCAN, in our DFT code, with steps from PET-MAD (96 atoms): 706 s on 8 vCPUs (Intel Xeon).", "r²SCAN single points in our DFT code, with a search for lower electronic states (96 atoms): 774 s on 8 vCPUs (Intel Xeon).", "the phases, bands and saddle relaxed again in PBEsol, in our DFT code, with steps from PET-MAD (96 atoms): 425 s on 8 vCPUs (AMD EPYC).", "PBEsol single points in our DFT code, with a search for lower electronic states (96 atoms): 108 s on 8 vCPUs (Intel Xeon).", "the phases, bands and saddle relaxed again in LDA, in our DFT code, with steps from PET-MAD (96 atoms): 495 s on 8 vCPUs (Intel Xeon).", "LDA single points in our DFT code, with a search for lower electronic states (96 atoms): 193 s on 8 vCPUs (Intel Xeon).", "HSE06 single points in our DFT code, with a search for lower electronic states (96 atoms): 41 s on one H100."]}